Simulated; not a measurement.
{"series": "on hydroxylated bixbyite In₂O₃(111), with 3.4 bridging OH per nm²: TiL₄ binds at O–H and loses L as HL", "what_changes": "the ligand L", "about": "These values are gathered from the members' own records, and the series may have further members that aren't given here. A pair of members is compared in the methods that have both. The methods disagree on it if two put it in opposite orders, each by more than any stated margin, and it's otherwise too close to tell if one is within that margin. Signs are counted likewise. A percentage is null where the mean size is within the margin. Agreement between methods doesn't show that they're right.", "quantities": [{"quantity": "the barrier from the lowest earlier minimum on the surface to the saddle, in eV", "methods_and_checks": ["Plane-wave PAW DFT on slabs in the DFT code, with no zero-point terms. A learned potential proposed the structures, r²SCAN+rVV10 converged them, and any other method is a single point on those. This sort of step missed our check against measurements. Against 4 measured apparent activation energies, of silanes with silica's OH and of water with Al–CH₃, with zero-point terms added, r²SCAN+rVV10 was off by 0.27 eV on average (31% of their mean size), and too low in 2. On the same structures the error was 0.26 eV (30%) in HSE06-D3(BJ), 0.28 eV (33%) in rev-vdW-DF2, 0.48 eV (56%) in RPBE. Of 5 differences over 0.3 eV between those cases, r²SCAN+rVV10 had the right sign in 3, and was off by 0.45 eV (55%) on average. One reference was measured in supercritical CO₂, and one is our slope through two measured rates. No barrier of a metal precursor, or on a nitride, was checked. As a rough test of energies, one molecule's ligand exchanges in r²SCAN+rVV10 released this share of a whole cycle's measured heat, which includes the film's condensation: 72% for Al₂O₃. RPBE has no dispersion term, so can put a state that dispersion binds, as it does a large adsorbed molecule, far too high. The methods' agreement is therefore also counted without it."], "members": [{"member": "NMe₂", "note": "Its own record lists a doubt.", "r²SCAN+rVV10": 0.43, "HSE06-D3(BJ)": 0.34, "rev-vdW-DF2": 0.25, "RPBE": -0.06}, {"member": "OiPr", "note": "Its own record lists a doubt.", "r²SCAN+rVV10": 0.6, "HSE06-D3(BJ)": 0.48, "rev-vdW-DF2": 0.46, "RPBE": 0.14, "ωB97M-V": 0.64}], "agreement": {"margin": 0.03, "all methods but RPBE": {"on_each_member's_sign": {"agree": 2, "disagree": 0}, "on_each_pair's_order": {"agree": 1, "disagree": 0}}, "all methods": {"on_each_member's_sign": {"agree": 1, "disagree": 1}, "on_each_pair's_order": {"agree": 1, "disagree": 0}}, "HSE06-D3(BJ) against r²SCAN+rVV10": {"on_each_member's_sign": {"agree": 2, "disagree": 0}, "on_each_pair's_order": {"agree": 1, "disagree": 0}, "mean_difference": -0.105, "mean_absolute_difference_as_percent_of_the_mean_size": 20.4, "mean_absolute_difference_in_changes_between_members_as_percent_of_their_mean_size": 17.6}, "rev-vdW-DF2 against r²SCAN+rVV10": {"on_each_member's_sign": {"agree": 2, "disagree": 0}, "on_each_pair's_order": {"agree": 1, "disagree": 0}, "mean_difference": -0.16, "mean_absolute_difference_as_percent_of_the_mean_size": 31.1, "mean_absolute_difference_in_changes_between_members_as_percent_of_their_mean_size": 23.5}, "RPBE against r²SCAN+rVV10": {"on_each_member's_sign": {"agree": 1, "disagree": 1}, "on_each_pair's_order": {"agree": 1, "disagree": 0}, "mean_difference": -0.475, "mean_absolute_difference_as_percent_of_the_mean_size": 92.2, "mean_absolute_difference_in_changes_between_members_as_percent_of_their_mean_size": 17.6}}}, {"quantity": "the largest rise on the whole way from the reactants to the products, any desorption included, in eV", "methods_and_checks": ["Plane-wave PAW DFT on slabs in the DFT code, with no zero-point terms. A learned potential proposed the structures, r²SCAN+rVV10 converged them, and any other method is a single point on those. This sort of step missed our check against measurements. Against 4 measured apparent activation energies, of silanes with silica's OH and of water with Al–CH₃, with zero-point terms added, r²SCAN+rVV10 was off by 0.27 eV on average (31% of their mean size), and too low in 2. On the same structures the error was 0.26 eV (30%) in HSE06-D3(BJ), 0.28 eV (33%) in rev-vdW-DF2, 0.48 eV (56%) in RPBE. Of 5 differences over 0.3 eV between those cases, r²SCAN+rVV10 had the right sign in 3, and was off by 0.45 eV (55%) on average. One reference was measured in supercritical CO₂, and one is our slope through two measured rates. No barrier of a metal precursor, or on a nitride, was checked. As a rough test of energies, one molecule's ligand exchanges in r²SCAN+rVV10 released this share of a whole cycle's measured heat, which includes the film's condensation: 72% for Al₂O₃. RPBE has no dispersion term, so can put a state that dispersion binds, as it does a large adsorbed molecule, far too high. The methods' agreement is therefore also counted without it."], "members": [{"member": "NMe₂", "note": "Its own record lists a doubt.", "r²SCAN+rVV10": 0.69, "HSE06-D3(BJ)": 0.55, "rev-vdW-DF2": 0.57, "RPBE": 1.46}, {"member": "OiPr", "note": "Its own record lists a doubt.", "r²SCAN+rVV10": 1.5, "HSE06-D3(BJ)": 1.44, "rev-vdW-DF2": 1.28, "RPBE": 1.16, "ωB97M-V": 1.49}], "agreement": {"margin": 0.03, "all methods but RPBE": {"on_each_member's_sign": {"agree": 2, "disagree": 0}, "on_each_pair's_order": {"agree": 1, "disagree": 0}}, "all methods": {"on_each_member's_sign": {"agree": 2, "disagree": 0}, "on_each_pair's_order": {"agree": 0, "disagree": 1}}, "HSE06-D3(BJ) against r²SCAN+rVV10": {"on_each_member's_sign": {"agree": 2, "disagree": 0}, "on_each_pair's_order": {"agree": 1, "disagree": 0}, "mean_difference": -0.1, "mean_absolute_difference_as_percent_of_the_mean_size": 9.1, "mean_absolute_difference_in_changes_between_members_as_percent_of_their_mean_size": 9.9}, "rev-vdW-DF2 against r²SCAN+rVV10": {"on_each_member's_sign": {"agree": 2, "disagree": 0}, "on_each_pair's_order": {"agree": 1, "disagree": 0}, "mean_difference": -0.17, "mean_absolute_difference_as_percent_of_the_mean_size": 15.5, "mean_absolute_difference_in_changes_between_members_as_percent_of_their_mean_size": 12.3}, "RPBE against r²SCAN+rVV10": {"on_each_member's_sign": {"agree": 2, "disagree": 0}, "on_each_pair's_order": {"agree": 0, "disagree": 1}, "mean_difference": 0.215, "mean_absolute_difference_as_percent_of_the_mean_size": 50.7, "mean_absolute_difference_in_changes_between_members_as_percent_of_their_mean_size": 137.0}}}, {"quantity": "the saddle's energy from the gas, in eV", "methods_and_checks": ["Plane-wave PAW DFT on slabs in the DFT code, with no zero-point terms. A learned potential proposed the structures, r²SCAN+rVV10 converged them, and any other method is a single point on those. This sort of step missed our check against measurements. Against 4 measured apparent activation energies, of silanes with silica's OH and of water with Al–CH₃, with zero-point terms added, r²SCAN+rVV10 was off by 0.27 eV on average (31% of their mean size), and too low in 2. On the same structures the error was 0.26 eV (30%) in HSE06-D3(BJ), 0.28 eV (33%) in rev-vdW-DF2, 0.48 eV (56%) in RPBE. Of 5 differences over 0.3 eV between those cases, r²SCAN+rVV10 had the right sign in 3, and was off by 0.45 eV (55%) on average. One reference was measured in supercritical CO₂, and one is our slope through two measured rates. No barrier of a metal precursor, or on a nitride, was checked. As a rough test of energies, one molecule's ligand exchanges in r²SCAN+rVV10 released this share of a whole cycle's measured heat, which includes the film's condensation: 72% for Al₂O₃. RPBE has no dispersion term, so can put a state that dispersion binds, as it does a large adsorbed molecule, far too high. The methods' agreement is therefore also counted without it."], "members": [{"member": "NMe₂", "note": "Its own record lists a doubt.", "r²SCAN+rVV10": -1.32, "HSE06-D3(BJ)": -1.35, "rev-vdW-DF2": -0.88, "RPBE": 1.4}, {"member": "OiPr", "note": "Its own record lists a doubt.", "r²SCAN+rVV10": -1.95, "HSE06-D3(BJ)": -2.0, "rev-vdW-DF2": -1.35, "RPBE": 1.11, "ωB97M-V": -1.99}], "agreement": {"margin": 0.03, "all methods but RPBE": {"on_each_member's_sign": {"agree": 2, "disagree": 0}, "on_each_pair's_order": {"agree": 1, "disagree": 0}}, "all methods": {"on_each_member's_sign": {"agree": 0, "disagree": 2}, "on_each_pair's_order": {"agree": 1, "disagree": 0}}, "HSE06-D3(BJ) against r²SCAN+rVV10": {"on_each_member's_sign": {"agree": 2, "disagree": 0}, "on_each_pair's_order": {"agree": 1, "disagree": 0}, "mean_difference": -0.04, "mean_absolute_difference_as_percent_of_the_mean_size": 2.4, "mean_absolute_difference_in_changes_between_members_as_percent_of_their_mean_size": 3.2}, "rev-vdW-DF2 against r²SCAN+rVV10": {"on_each_member's_sign": {"agree": 2, "disagree": 0}, "on_each_pair's_order": {"agree": 1, "disagree": 0}, "mean_difference": 0.52, "mean_absolute_difference_as_percent_of_the_mean_size": 31.8, "mean_absolute_difference_in_changes_between_members_as_percent_of_their_mean_size": 25.4}, "RPBE against r²SCAN+rVV10": {"on_each_member's_sign": {"agree": 0, "disagree": 2}, "on_each_pair's_order": {"agree": 1, "disagree": 0}, "mean_difference": 2.89, "mean_absolute_difference_as_percent_of_the_mean_size": 176.8, "mean_absolute_difference_in_changes_between_members_as_percent_of_their_mean_size": 54.0}}}, {"quantity": "the adsorption energy, in eV", "methods_and_checks": ["Plane-wave PAW DFT on slabs in the DFT code, with no zero-point terms. A learned potential proposed the structures, r²SCAN+rVV10 converged them, and any other method is a single point on those. This sort of step missed our check against measurements. Against 4 measured apparent activation energies, of silanes with silica's OH and of water with Al–CH₃, with zero-point terms added, r²SCAN+rVV10 was off by 0.27 eV on average (31% of their mean size), and too low in 2. On the same structures the error was 0.26 eV (30%) in HSE06-D3(BJ), 0.28 eV (33%) in rev-vdW-DF2, 0.48 eV (56%) in RPBE. Of 5 differences over 0.3 eV between those cases, r²SCAN+rVV10 had the right sign in 3, and was off by 0.45 eV (55%) on average. One reference was measured in supercritical CO₂, and one is our slope through two measured rates. No barrier of a metal precursor, or on a nitride, was checked. As a rough test of energies, one molecule's ligand exchanges in r²SCAN+rVV10 released this share of a whole cycle's measured heat, which includes the film's condensation: 72% for Al₂O₃. RPBE has no dispersion term, so can put a state that dispersion binds, as it does a large adsorbed molecule, far too high. The methods' agreement is therefore also counted without it."], "members": [{"member": "NMe₂", "note": "Its own record lists a doubt. In its adsorbed state a bond of the surface's own has already changed.", "r²SCAN+rVV10": -1.75, "HSE06-D3(BJ)": -1.69, "rev-vdW-DF2": -1.13, "RPBE": 1.46}, {"member": "OiPr", "note": "Its own record lists a doubt.", "r²SCAN+rVV10": -2.56, "HSE06-D3(BJ)": -2.49, "rev-vdW-DF2": -1.81, "RPBE": 0.97, "ωB97M-V": -2.62}], "agreement": {"margin": 0.03, "all methods but RPBE": {"on_each_member's_sign": {"agree": 2, "disagree": 0}, "on_each_pair's_order": {"agree": 1, "disagree": 0}}, "all methods": {"on_each_member's_sign": {"agree": 0, "disagree": 2}, "on_each_pair's_order": {"agree": 1, "disagree": 0}}, "HSE06-D3(BJ) against r²SCAN+rVV10": {"on_each_member's_sign": {"agree": 2, "disagree": 0}, "on_each_pair's_order": {"agree": 1, "disagree": 0}, "mean_difference": 0.065, "mean_absolute_difference_as_percent_of_the_mean_size": 3.0, "mean_absolute_difference_in_changes_between_members_as_percent_of_their_mean_size": 1.2}, "rev-vdW-DF2 against r²SCAN+rVV10": {"on_each_member's_sign": {"agree": 2, "disagree": 0}, "on_each_pair's_order": {"agree": 1, "disagree": 0}, "mean_difference": 0.685, "mean_absolute_difference_as_percent_of_the_mean_size": 31.8, "mean_absolute_difference_in_changes_between_members_as_percent_of_their_mean_size": 16.0}, "RPBE against r²SCAN+rVV10": {"on_each_member's_sign": {"agree": 0, "disagree": 2}, "on_each_pair's_order": {"agree": 1, "disagree": 0}, "mean_difference": 3.37, "mean_absolute_difference_as_percent_of_the_mean_size": 156.4, "mean_absolute_difference_in_changes_between_members_as_percent_of_their_mean_size": 39.5}}}, {"quantity": "the reaction energy, in eV", "methods_and_checks": ["Plane-wave PAW DFT on slabs in the DFT code, with no zero-point terms. A learned potential proposed the structures, r²SCAN+rVV10 converged them, and any other method is a single point on those. This sort of step missed our check against measurements. Against 4 measured apparent activation energies, of silanes with silica's OH and of water with Al–CH₃, with zero-point terms added, r²SCAN+rVV10 was off by 0.27 eV on average (31% of their mean size), and too low in 2. On the same structures the error was 0.26 eV (30%) in HSE06-D3(BJ), 0.28 eV (33%) in rev-vdW-DF2, 0.48 eV (56%) in RPBE. Of 5 differences over 0.3 eV between those cases, r²SCAN+rVV10 had the right sign in 3, and was off by 0.45 eV (55%) on average. One reference was measured in supercritical CO₂, and one is our slope through two measured rates. No barrier of a metal precursor, or on a nitride, was checked. As a rough test of energies, one molecule's ligand exchanges in r²SCAN+rVV10 released this share of a whole cycle's measured heat, which includes the film's condensation: 72% for Al₂O₃. RPBE has no dispersion term, so can put a state that dispersion binds, as it does a large adsorbed molecule, far too high. The methods' agreement is therefore also counted without it."], "members": [{"member": "NMe₂", "note": "Its own record lists a doubt. In RPBE another of its products lies lower.", "r²SCAN+rVV10": -2.14, "HSE06-D3(BJ)": -2.26, "rev-vdW-DF2": -1.66, "RPBE": -0.15}, {"member": "OiPr", "note": "Its own record lists a doubt.", "r²SCAN+rVV10": -1.78, "HSE06-D3(BJ)": -1.97, "rev-vdW-DF2": -1.32, "RPBE": 0.15, "ωB97M-V": -1.9}], "agreement": {"margin": 0.03, "all methods but RPBE": {"on_each_member's_sign": {"agree": 2, "disagree": 0}, "on_each_pair's_order": {"agree": 1, "disagree": 0}}, "all methods": {"on_each_member's_sign": {"agree": 1, "disagree": 1}, "on_each_pair's_order": {"agree": 1, "disagree": 0}}, "HSE06-D3(BJ) against r²SCAN+rVV10": {"on_each_member's_sign": {"agree": 2, "disagree": 0}, "on_each_pair's_order": {"agree": 1, "disagree": 0}, "mean_difference": -0.155, "mean_absolute_difference_as_percent_of_the_mean_size": 7.9, "mean_absolute_difference_in_changes_between_members_as_percent_of_their_mean_size": 19.4}, "rev-vdW-DF2 against r²SCAN+rVV10": {"on_each_member's_sign": {"agree": 2, "disagree": 0}, "on_each_pair's_order": {"agree": 1, "disagree": 0}, "mean_difference": 0.47, "mean_absolute_difference_as_percent_of_the_mean_size": 24.0, "mean_absolute_difference_in_changes_between_members_as_percent_of_their_mean_size": 5.6}, "RPBE against r²SCAN+rVV10": {"on_each_member's_sign": {"agree": 1, "disagree": 1}, "on_each_pair's_order": {"agree": 1, "disagree": 0}, "mean_difference": 1.96, "mean_absolute_difference_as_percent_of_the_mean_size": 100.0, "mean_absolute_difference_in_changes_between_members_as_percent_of_their_mean_size": 16.7}}}]}